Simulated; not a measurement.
{"series": "Core levels after adsorption of CF2 on hydroxylated Al₂O₃", "what_changes": "its form and face", "about": "These values are gathered from the members' own records, and the series may have further members that aren't given here. A pair of members is compared in the methods that have both. The methods disagree on it if two put it in opposite orders, each by more than any stated margin, and it's otherwise too close to tell if one is within that margin. Signs are counted likewise. A percentage is null where the mean size is within the margin. Agreement between methods doesn't show that they're right.", "quantities": [{"quantity": "C 1s binding energy from the clean face's vacuum level, in eV", "methods_and_checks": ["Plane-wave PAW DFT in VASP 6.6.1, as the difference of total energies with and without a core hole, corrected on a surface for the hole's periodic images. Each functional takes the same structure, which r²SCAN+rVV10 in our DFT code relaxed, mostly from a learned potential's proposal. Each element's binding energies are tied to one measured line, so the functionals' agreement on their size shows little, and it's their changes between members that test them. The runs have a frozen core, and on our test molecules r²SCAN's 2p shifts of Al, Si, P and S were on average 6 to 7% larger than all-electron PySCF's, by up to 0.6 eV, and some metals' were off by as large a share or more. A small shift whose initial- and final-state parts nearly cancel can be off by a larger one. A member with unlike atoms of an element gives the sort that its note names. Unless the quantity names an element, that atom can be of another element from one member to the next, as the one that binds comes first. Outside metals each face has its own zero, its vacuum level, so a change of binding energy between faces includes that of their potentials, and spectra wouldn't show it as it stands. Members can differ in their site and coverage, and their own records have the known errors."], "members": [{"member": "hydroxylated α-Al₂O₃(0001), with 15.3 bridging OH per nm²", "note": "1s of C in CF2, bonded to 2 F, and to O of the surface; its sort is unchecked against measurements", "r²SCAN": 293.1, "HSE06": 293.33, "PBEsol": 293.08}, {"member": "amorphous Al₂O₃ with 7.2 OH per nm²", "note": "1s of C in CF2, bonded to 2 F, and to O and Al of the surface; its sort is unchecked against measurements", "r²SCAN": 294.25, "HSE06": 294.49, "PBEsol": 294.17}], "agreement": {"margin": 0.1, "all methods": {"on_each_member's_sign": {"agree": 2, "disagree": 0}, "on_each_pair's_order": {"agree": 1, "disagree": 0}}, "HSE06 against r²SCAN": {"on_each_member's_sign": {"agree": 2, "disagree": 0}, "on_each_pair's_order": {"agree": 1, "disagree": 0}, "mean_difference": 0.235, "mean_absolute_difference_as_percent_of_the_mean_size": 0.1, "mean_absolute_difference_in_changes_between_members_as_percent_of_their_mean_size": 0.9}, "PBEsol against r²SCAN": {"on_each_member's_sign": {"agree": 2, "disagree": 0}, "on_each_pair's_order": {"agree": 1, "disagree": 0}, "mean_difference": -0.05, "mean_absolute_difference_as_percent_of_the_mean_size": 0.0, "mean_absolute_difference_in_changes_between_members_as_percent_of_their_mean_size": 5.2}}}, {"quantity": "shift from free CF2's C bonded to 2 F, in eV", "methods_and_checks": ["Plane-wave PAW DFT in VASP 6.6.1, as the difference of total energies with and without a core hole, corrected on a surface for the hole's periodic images. Each functional takes the same structure, which r²SCAN+rVV10 in our DFT code relaxed, mostly from a learned potential's proposal. Each element's binding energies are tied to one measured line, so the functionals' agreement on their size shows little, and it's their changes between members that test them. The runs have a frozen core, and on our test molecules r²SCAN's 2p shifts of Al, Si, P and S were on average 6 to 7% larger than all-electron PySCF's, by up to 0.6 eV, and some metals' were off by as large a share or more. A small shift whose initial- and final-state parts nearly cancel can be off by a larger one. A member with unlike atoms of an element gives the sort that its note names. Unless the quantity names an element, that atom can be of another element from one member to the next, as the one that binds comes first. Outside metals each face has its own zero, its vacuum level, so a change of binding energy between faces includes that of their potentials, and spectra wouldn't show it as it stands. Members can differ in their site and coverage, and their own records have the known errors."], "members": [{"member": "hydroxylated α-Al₂O₃(0001), with 15.3 bridging OH per nm²", "note": "1s of C in CF2, bonded to 2 F, and to O of the surface; counted from free CF2's C bonded to 2 F; its sort is unchecked against measurements", "r²SCAN": -5.1, "HSE06": -5.24, "PBEsol": -5.03}, {"member": "amorphous Al₂O₃ with 7.2 OH per nm²", "note": "1s of C in CF2, bonded to 2 F, and to O and Al of the surface; counted from free CF2's C bonded to 2 F; its sort is unchecked against measurements", "r²SCAN": -3.95, "HSE06": -4.08, "PBEsol": -3.95}], "agreement": {"margin": 0.1, "all methods": {"on_each_member's_sign": {"agree": 2, "disagree": 0}, "on_each_pair's_order": {"agree": 1, "disagree": 0}}, "HSE06 against r²SCAN": {"on_each_member's_sign": {"agree": 2, "disagree": 0}, "on_each_pair's_order": {"agree": 1, "disagree": 0}, "mean_difference": -0.135, "mean_absolute_difference_as_percent_of_the_mean_size": 3.0, "mean_absolute_difference_in_changes_between_members_as_percent_of_their_mean_size": 0.9}, "PBEsol against r²SCAN": {"on_each_member's_sign": {"agree": 2, "disagree": 0}, "on_each_pair's_order": {"agree": 1, "disagree": 0}, "mean_difference": 0.035, "mean_absolute_difference_as_percent_of_the_mean_size": 0.8, "mean_absolute_difference_in_changes_between_members_as_percent_of_their_mean_size": 6.1}}}, {"quantity": "F 1s binding energy from the clean face's vacuum level, in eV", "methods_and_checks": ["Plane-wave PAW DFT in VASP 6.6.1, as the difference of total energies with and without a core hole, corrected on a surface for the hole's periodic images. Each functional takes the same structure, which r²SCAN+rVV10 in our DFT code relaxed, mostly from a learned potential's proposal. Each element's binding energies are tied to one measured line, so the functionals' agreement on their size shows little, and it's their changes between members that test them. The runs have a frozen core, and on our test molecules r²SCAN's 2p shifts of Al, Si, P and S were on average 6 to 7% larger than all-electron PySCF's, by up to 0.6 eV, and some metals' were off by as large a share or more. A small shift whose initial- and final-state parts nearly cancel can be off by a larger one. A member with unlike atoms of an element gives the sort that its note names. Unless the quantity names an element, that atom can be of another element from one member to the next, as the one that binds comes first. Outside metals each face has its own zero, its vacuum level, so a change of binding energy between faces includes that of their potentials, and spectra wouldn't show it as it stands. Members can differ in their site and coverage, and their own records have the known errors."], "members": [{"member": "hydroxylated α-Al₂O₃(0001), with 15.3 bridging OH per nm²", "note": "1s of F in CF2, bonded to C; its sort is unchecked against measurements", "r²SCAN": 690.62, "HSE06": 690.54, "PBEsol": 690.66}, {"member": "amorphous Al₂O₃ with 7.2 OH per nm²", "note": "1s of F in CF2, bonded to C; its sort is unchecked against measurements", "r²SCAN": 690.94, "HSE06": 690.93, "PBEsol": 690.94}], "agreement": {"margin": 0.1, "all methods": {"on_each_member's_sign": {"agree": 2, "disagree": 0}, "on_each_pair's_order": {"agree": 1, "disagree": 0}}, "HSE06 against r²SCAN": {"on_each_member's_sign": {"agree": 2, "disagree": 0}, "on_each_pair's_order": {"agree": 1, "disagree": 0}, "mean_difference": -0.045, "mean_absolute_difference_as_percent_of_the_mean_size": 0.0, "mean_absolute_difference_in_changes_between_members_as_percent_of_their_mean_size": 21.9}, "PBEsol against r²SCAN": {"on_each_member's_sign": {"agree": 2, "disagree": 0}, "on_each_pair's_order": {"agree": 1, "disagree": 0}, "mean_difference": 0.02, "mean_absolute_difference_as_percent_of_the_mean_size": 0.0, "mean_absolute_difference_in_changes_between_members_as_percent_of_their_mean_size": 12.5}}}, {"quantity": "shift from free CF2's F bonded to C, in eV", "methods_and_checks": ["Plane-wave PAW DFT in VASP 6.6.1, as the difference of total energies with and without a core hole, corrected on a surface for the hole's periodic images. Each functional takes the same structure, which r²SCAN+rVV10 in our DFT code relaxed, mostly from a learned potential's proposal. Each element's binding energies are tied to one measured line, so the functionals' agreement on their size shows little, and it's their changes between members that test them. The runs have a frozen core, and on our test molecules r²SCAN's 2p shifts of Al, Si, P and S were on average 6 to 7% larger than all-electron PySCF's, by up to 0.6 eV, and some metals' were off by as large a share or more. A small shift whose initial- and final-state parts nearly cancel can be off by a larger one. A member with unlike atoms of an element gives the sort that its note names. Unless the quantity names an element, that atom can be of another element from one member to the next, as the one that binds comes first. Outside metals each face has its own zero, its vacuum level, so a change of binding energy between faces includes that of their potentials, and spectra wouldn't show it as it stands. Members can differ in their site and coverage, and their own records have the known errors."], "members": [{"member": "hydroxylated α-Al₂O₃(0001), with 15.3 bridging OH per nm²", "note": "1s of F in CF2, bonded to C; counted from free CF2's F bonded to C; its sort is unchecked against measurements", "r²SCAN": -4.87, "HSE06": -4.93, "PBEsol": -4.87}, {"member": "amorphous Al₂O₃ with 7.2 OH per nm²", "note": "1s of F in CF2, bonded to C; counted from free CF2's F bonded to C; its sort is unchecked against measurements", "r²SCAN": -4.55, "HSE06": -4.53, "PBEsol": -4.59}], "agreement": {"margin": 0.1, "all methods": {"on_each_member's_sign": {"agree": 2, "disagree": 0}, "on_each_pair's_order": {"agree": 1, "disagree": 0}}, "HSE06 against r²SCAN": {"on_each_member's_sign": {"agree": 2, "disagree": 0}, "on_each_pair's_order": {"agree": 1, "disagree": 0}, "mean_difference": -0.02, "mean_absolute_difference_as_percent_of_the_mean_size": 0.8, "mean_absolute_difference_in_changes_between_members_as_percent_of_their_mean_size": 25.0}, "PBEsol against r²SCAN": {"on_each_member's_sign": {"agree": 2, "disagree": 0}, "on_each_pair's_order": {"agree": 1, "disagree": 0}, "mean_difference": -0.02, "mean_absolute_difference_as_percent_of_the_mean_size": 0.4, "mean_absolute_difference_in_changes_between_members_as_percent_of_their_mean_size": 12.5}}}, {"quantity": "shift from the substrate's own line, of a surface atom that the species has changed, in eV", "methods_and_checks": ["Plane-wave PAW DFT in VASP 6.6.1, as the difference of total energies with and without a core hole, corrected on a surface for the hole's periodic images. Each functional takes the same structure, which r²SCAN+rVV10 in our DFT code relaxed, mostly from a learned potential's proposal. Each element's binding energies are tied to one measured line, so the functionals' agreement on their size shows little, and it's their changes between members that test them. The runs have a frozen core, and on our test molecules r²SCAN's 2p shifts of Al, Si, P and S were on average 6 to 7% larger than all-electron PySCF's, by up to 0.6 eV, and some metals' were off by as large a share or more. A small shift whose initial- and final-state parts nearly cancel can be off by a larger one. A member with unlike atoms of an element gives the sort that its note names. Unless the quantity names an element, that atom can be of another element from one member to the next, as the one that binds comes first. Outside metals each face has its own zero, its vacuum level, so a change of binding energy between faces includes that of their potentials, and spectra wouldn't show it as it stands. Members can differ in their site and coverage, and their own records have the known errors."], "members": [{"member": "hydroxylated α-Al₂O₃(0001), with 15.3 bridging OH per nm²", "note": "1s of surface O bonded to H and 2 Al, and to C of the species; its sort is unchecked against measurements", "r²SCAN": 2.93, "HSE06": 2.97, "PBEsol": 2.84}, {"member": "amorphous Al₂O₃ with 7.2 OH per nm²", "note": "2p3/2 of surface Al bonded to 3 O, and to C of the species; its sort is unchecked against measurements", "r²SCAN": -0.4, "HSE06": -0.36, "PBEsol": -0.35}], "agreement": {"margin": 0.1, "all methods": {"on_each_member's_sign": {"agree": 2, "disagree": 0}, "on_each_pair's_order": {"agree": 1, "disagree": 0}}, "HSE06 against r²SCAN": {"on_each_member's_sign": {"agree": 2, "disagree": 0}, "on_each_pair's_order": {"agree": 1, "disagree": 0}, "mean_difference": 0.04, "mean_absolute_difference_as_percent_of_the_mean_size": 2.4, "mean_absolute_difference_in_changes_between_members_as_percent_of_their_mean_size": 0.0}, "PBEsol against r²SCAN": {"on_each_member's_sign": {"agree": 2, "disagree": 0}, "on_each_pair's_order": {"agree": 1, "disagree": 0}, "mean_difference": -0.02, "mean_absolute_difference_as_percent_of_the_mean_size": 4.2, "mean_absolute_difference_in_changes_between_members_as_percent_of_their_mean_size": 4.2}}}]}